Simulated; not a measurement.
{"formula": "K2Na2Sm4Ta2O13", "space_group": "C2/c", "property": "effective masses", "method": {"name": "r²SCAN without spin–orbit coupling or phonons, as the bare bands' conductivity masses, averaged over each edge's carriers at 300 K", "program": "Our DFT code and BoltzTraP2 26.3.1"}, "notes": ["A carrier's mass is the harmonic mean over directions.", "The distance to the next band is the least at one k-point, among the states within 0.1 eV of the edge.", "Real 4f levels, which are left out, can lie within the gap, and then take the place of a band edge.", "Values are capped at 50 mₑ. A heavier mass is only rough, and the interpolation's noise can make it far too light.", "The remaining notes are on the crystal's structure and ground state.", "Sm is calculated as trivalent, with its 4f electrons held in the core, so their moment and levels are left out. Its PAW file is pslibrary's, regenerated with an added f projector that was set by agreement with VASP.", "Sm's empty 4f level may really lie below the conduction band, and narrow the gap.", "The gap in r²SCAN is usually too narrow, unless a real 4f level lies inside it.", "The ground state's values with spin–orbit coupling are our DFT code's without it, plus the changes that VASP finds in r²SCAN, since our DFT code can't add it with our PAW files that hold 4f electrons in the core."], "caution": "Some of these results are doubtful; see the notes after them.", "values": {"electron_mass_mₑ": 0.68, "electron_masses_by_direction_mₑ": {"at 16° from the normal to the ab plane": 0.57, "along b": 0.62, "at 16° from a": 0.99}, "electron_density_of_states_mass_mₑ": 0.67, "effective_density_of_conduction_states_at_300_K_per_cm3": 1.4e+19, "conduction_bottom_at": "Γ", "distance_to_the_next_conduction_band_eV": 0.31, "hole_mass_mₑ": 3.6, "hole_masses_by_direction_mₑ": {"along b": 1.3, "along c": 13, "normal to the bc plane": "over 50"}, "hole_density_of_states_mass_mₑ": 5.4, "effective_density_of_valence_states_at_300_K_per_cm3": 3.1e+20, "valence_top_at": "Γ", "distance_to_the_next_valence_band_eV": 0.0}, "structure": {"cell": {"a": 24.164, "b": 5.672, "c": 11.229, "beta": 116.45}, "sites": [["K", "8f", 0.2492, 0.0523, 0.1324], ["Na", "8f", 0.1593, 0.4631, 0.5236], ["Sm", "8f", 0.0632, 0.0462, 0.9501], ["Sm", "8f", 0.063, 0.4628, 0.6726], ["Ta", "8f", 0.1512, 0.0336, 0.2827], ["O", "4e", 0, 0.7421, 0.25], ["O", "8f", 0.001, 0.2514, 0.4759], ["O", "8f", 0.102, 0.2305, 0.3412], ["O", "8f", 0.1307, 0.1915, 0.6389], ["O", "8f", 0.1324, 0.2719, 0.1406], ["O", "8f", 0.1352, 0.2257, 0.8772], ["O", "8f", 0.2356, 0.0637, 0.376]], "relaxed_in": "r²SCAN", "starting_structure": "a measured one from the Crystallography Open Database"}, "ground_state": {"method": "r²SCAN", "program": "our DFT code", "energy_above_hull_meV_per_atom": 0, "magnetic_order_without_4f_moments": "none"}, "notes_on_the_results": {"notes": ["Holes, whose edge lies at Γ: 1.33 mₑ along b, 13.0 along c and 870 normal to the bc plane, with a harmonic mean of 3.63. Their density-of-states mass, with all bands and valleys, is 5.38 mₑ. At the edge's own wavevector, the next band lies 0.04 eV lower. Among the states within 0.1 eV of the edge, that vertical distance falls to zero."], "on_the_method": {"known_error": "We have no test on bands as narrow as its holes', whose masses depend strongly on the functional, and whose real carriers often hop as small polarons."}}, "run_times": {"this_property": ["Our DFT code, r²SCAN single point with band energies, 5 runs (46 atoms, 16 k-points): from 25 s (bands at 28 k-points) to 2.1 min (bands at 251 k-points) on 16 vCPUs (AMD EPYC), summing to 7.5 min.", "BoltzTraP2, band interpolation and Boltzmann transport (46 atoms, 14 bands, 416 irreducible k-points): 4 s on 4 vCPUs (AMD EPYC).", "Together these used 2.0 vCPU-hours."]}}